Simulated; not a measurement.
{"formula": "BiSiF7", "space_group": "P2_1", "property": "lattice thermal conductivity", "of": {"temperature_K": 600}, "method": {"name": "the phonons' Boltzmann equation with three-phonon, four-phonon and isotope scattering, and wave-like tunnelling between branches, on forces from r²SCAN", "program": "The DFT code, phono3py 4.13 and FourPhonon 1.3, with our own scripts for the force constants", "known_error": "In our tests near 300 K, some in PBEsol, crystals that were too anharmonic for this method or had imaginary modes came out at 0.3 to 4 times the measured value."}, "notes": ["The crystal is taken as perfectly ordered, and any mixing of its elements on one kind of site, as in a solid solution, would usually lower the conductivity, and greatly if their masses differ widely.", "An element's sites are numbered in the order in which the structure lists them.", "Wavevectors q are in the reciprocal axes of the conventional cell.", "The vibrations are calculated without spin–orbit coupling, which can shift them with such heavy atoms.", "The remaining notes are on the crystal's structure and ground state.", "Without spin–orbit coupling, the gap in r²SCAN of a compound of Pb, Bi or Po can be far wider than the real one, as it is in PbTe and Bi₂Te₃.", "With spin–orbit coupling a gap in r²SCAN is usually too narrow, so it needn't be nearer the real one than the gap without."], "caution": "Some of these results are doubtful; see the notes after them.", "values": {"conductivity_W_per_m_K": null}, "structure": {"cell": {"a": 5.915, "b": 5.185, "c": 7.864, "beta": 100.4}, "sites": [["Bi", "2a", 0.1689, 0, 0.1841], ["Si", "2a", 0.2996, 0.0233, 0.7174], ["F", "2a", 0.0681, 0.8357, 0.7176], ["F", "2a", 0.1031, 0.6301, 0.0387], ["F", "2a", 0.127, 0.2921, 0.7105], ["F", "2a", 0.2535, 0.0156, 0.5013], ["F", "2a", 0.3488, 0.0452, 0.9386], ["F", "2a", 0.4739, 0.7227, 0.2852], ["F", "2a", 0.4752, 0.7674, 0.732]], "relaxed_in": "r²SCAN", "starting_structure": "a guess, made by putting other elements into another crystal's structure, and relaxing or resizing it with learned potentials"}, "ground_state": {"method": "r²SCAN", "program": "dft", "energy_above_hull_meV_per_atom": 0, "magnetic_order": "none"}, "notes_on_the_results": {"notes": ["The conductivity isn't settled, since at 600 K the calculated widths of its phonons are on average 11.9% of their frequencies, and we trust this perturbation theory only up to 8%. Without four-phonon scattering, whose calculated rates are unsure once they are so high, the mean width would be 5.1%. The fitted force constants give no imaginary phonon.", "The solution itself came to 0.86 W/(m K), as a mean over directions. That and the figures below may be far off, and count as no values. In our tests, crystals that were too anharmonic mostly came out at 0.4 to 0.9 times their measured conductivities, but CuI at 4 times. The force constants were fitted to the forces in 142 randomly displaced supercells, with Born charges found by perturbation theory with r²SCAN.", "By direction, the solution came to 0.87 W/(m K) along a, 0.92 along b and 0.78 along c.", "The heat capacity is 2.93 MJ/(m³ K). In displacements as large as classical thermal motion's, the cubic forces are 21% of the harmonic ones. The strongest bonds set that figure, which says little of a loosely held atom. Over all the modes, most of which carry little heat, the phonons' widths are on average 11.9% of their frequencies, and would be 5.1% without four-phonon scattering. Four-phonon collisions make 37% of the scattering of those that carry the heat.", "Half of the heat is carried by phonons below 51 cm⁻¹, and nine tenths below 740, in a spectrum that reaches 834 and whose widest gap runs from 555 to 646. Half is carried by free paths of over 1.5 nm, in modes that hold 1.5% of the heat capacity. Half is carried by phonons that are faster than 2.2 km/s, and half by those that live longer than 0.73 ps. These medians follow whichever modes still carry the heat, so more scattering can raise them.", "By frequency, in steps of 100 cm⁻¹ from zero, the shares of the heat are 63, 9, 2, 2, 6, 4, 1 and 11%, with 1% above 800. By branch, counted from the lowest at each wavevector, the first 6 carry 26, 23, 10, 1, 1 and 1%, and the other 48 together 39%.", "These are the 8 modes with the largest shares of the heat on this mesh of 315 wavevectors, each with its number of equivalent wavevectors, its frequency, speed and lifetime, and their joint share: branch 1 at q = (0, 1/9, 0), ×2, 15 cm⁻¹, 2.1 km/s, 15 ps, 3.3%; branch 2 at q = (0, 1/9, 1/5), ×4, 32 cm⁻¹, 3.2 km/s, 2.9 ps, 2.9%; branch 3 at q = (0, 0, 1/5), ×2, 43 cm⁻¹, 4.6 km/s, 2.1 ps, 2.7%; branch 2 at q = (0, 0, 1/5), ×2, 21 cm⁻¹, 2.7 km/s, 5.7 ps, 2.5%; branch 1 at q = (0, 0, 1/5), ×2, 17 cm⁻¹, 1.9 km/s, 9.4 ps, 2.2%; branch 1 at q = (0, 1/9, 1/5), ×4, 26 cm⁻¹, 2.5 km/s, 3.0 ps, 1.9%; branch 2 at q = (1/7, 0, 0), ×2, 28 cm⁻¹, 3.2 km/s, 3.0 ps, 1.8%; branch 2 at q = (1/7, 1/9, 0), ×4, 24 cm⁻¹, 2.3 km/s, 3.4 ps, 1.6%. The modes nearest Γ also stand for the longer waves that the mesh misses, so their shares, and those of the lowest frequencies, depend on the mesh. The four-phonon rates are sampled at random, so the lifetime and share of a mode that is scattered mostly that way can be far off.", "It would be 36% higher without four-phonon scattering, the same with one isotope of each element, and the same by relaxation times, which treat every collision as resisting the flow. Tunnelling between modes gives 58% of it, or 0.50 W/(m K), which is left out of the shares of the heat above. Our own correction for the longest sound waves, which phono3py's mesh samples poorly, gives 5% of the conductivity. In grains of 100 nm, whose walls scatter every phonon, it is 0.84 W/(m K), or 98% as much. That includes 0.50 W/(m K) of tunnelling, which was calculated again with the walls' scattering added to the modes' widths. Of the heat in those grains, tunnelling aside, half is carried below 54 cm⁻¹ and nine tenths below 742, and the lowest three branches carry 57%. With tunnelling, the conductivity within such a grain is 0.86 W/(m K) along a, 0.89 along b and 0.77 along c. Tunnelling isn't calculated again for the mean values without four-phonon scattering and with one isotope of each element, but is held at 0.50 W/(m K).", "By the fitted force constants, the lowest optical mode at Γ is 58 cm⁻¹, with 92% of its kinetic energy on F (26% on F7 and 21% on F1); and the lowest mode of the waves that double the cell, at q = (0, 0, 1/2), is 33 cm⁻¹, moving the atoms mostly along b, with 61% of its kinetic energy on Bi and 32% on F. Under 40 cm⁻¹ the fit can be off by tens of cm⁻¹, and can hide a weak instability. A mode can be low because its atoms are heavy, so these shares needn't show which atom is held most loosely.", "At 600 K its phonons are strongly damped. Heat then also shifts their frequencies, which is left out, and can change the value by a third or more.", "A separate calculation of its harmonic spectrum, by frozen waves, found no imaginary mode at its own wavevectors."]}, "run_times": {"this_property": ["Drawing of randomly displaced supercells: 3 s on 4 vCPUs (AMD EPYC).", "r²SCAN single point, 50 runs: from 14 s (54 atoms, 4 k-points) to 33 s (90 atoms, 2 k-points) on 4 vCPUs (AMD EPYC), summing to 18 min.", "r²SCAN single point, 96 runs: from 4 s (72 atoms, 4 k-points) to 22 s (90 atoms, 2×2×2 k-mesh) on 16 vCPUs (AMD EPYC), summing to 17 min.", "r²SCAN DFPT permittivity and Born charges with their ground state (18 atoms, 48 k-points, further k-points of its own for the field's response): 14 s on 16 vCPUs (AMD EPYC).", "phono3py and FourPhonon, phonon Boltzmann transport with three-phonon scattering and randomly sampled four-phonon processes, after a fit of force constants to given forces (18 atoms, 315 three-phonon q-points): 12 min on 16 vCPUs (AMD EPYC).", "Together these used 9.0 vCPU-hours."]}}